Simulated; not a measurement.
{"formula": "MgTa2O6", "space_group": "P4_2/mnm", "property": "the electronic and static permittivities, Born charges and optical vibrations at Γ", "method": {"name": "the dielectric response, starting from the crystal as relaxed in B3LYP", "program": "our DFT code", "run_in": "B3LYP", "by_quantity": ["birefringence: B3LYP, of the electrons alone, at long wavelengths; in size", "refractive index: B3LYP, of the electrons alone, at long wavelengths"], "in_general": "Perturbation theory gives the electronic permittivity and, except in most magnets, the Born charges. Where it can't take the ground state's functional, another stands in. Harmonic vibrations give the ions' part. Against measurements, r²SCAN's electronic permittivity was typically 5% off (HSE06's 2%), at worst 31% high or 66% low, and the top frequency 3%. Across 120 crystals, r²SCAN's static permittivity was typically 4% off below 20, and 21% above. Our DFT code gives the electrons' response and force constants. A repeat uses VASP. Our own scripts take slopes where runs give only forces or Berry phases, impose symmetry and sum rules, find the modes, and apply Gonze and Lee's formulas.", "caveats": ["Our DFT code calculated the response to a field and the vibrations at Γ by perturbation theory in B3LYP, for the relaxed crystal. The force constants come from a coarser k-mesh than usual, and are corrected by the change that r²SCAN shows between the two. The field's k-mesh was a little too coarse. So the response is corrected by two thirds of the change that r²SCAN shows from that mesh to a converged one, since HSE06's electronic permittivity changed by about that share in our tests.", "Those differ slightly, which adds to the error of any difference between the runs, and can by itself fail a check."]}, "caution": "Some of these results are doubtful; see the notes after them.", "values": {"electronic_permittivity": 4.41, "static_permittivity": 33.0, "refractive_index": 2.1, "birefringence": 0.096, "lowest_optical_vibration_at_Γ_in_cm⁻¹": 18, "highest_vibration_at_Γ_without_the_longitudinal_shift_in_cm⁻¹": 884, "highest_vibration_at_Γ_with_the_longitudinal_shift_in_cm⁻¹": 884}, "structure": {"cell": {"a": 4.758, "c": 9.246}, "sites": [["Mg", "2a", 0, 0, 0], ["Ta", "4e", 0, 0, 0.3319], ["O", "4f", 0.3119, 0.3119, 0], ["O", "8j", 0.2976, 0.2976, 0.3236]], "relaxed_in": "B3LYP", "starting_structure": "a measured one from the Crystallography Open Database"}, "notes_on_the_results": {"notes": ["Our DFT code calculated the response to a field and the vibrations at Γ by perturbation theory in B3LYP, for the relaxed crystal. The force constants come from a coarser k-mesh than usual, and are corrected by the change that r²SCAN shows between the two. The field's k-mesh was a little too coarse. So the response is corrected by two thirds of the change that r²SCAN shows from that mesh to a converged one, since HSE06's electronic permittivity changed by about that share in our tests. Uncorrected, its mean is 4.40.", "Electronic permittivity ε∞, with the ions held: 4.28 in the plane of a and b and 4.68 along c, with a mean of 4.41. Well below the gap and above the vibrations, the mean gives a refractive index of 2.100, and the birefringence is 0.096, with the higher index for a field along c.", "Born charges in e, as means over directions: Mg +2.37 (principal values +2.06, +2.50 and +2.55), Ta +7.05 (principal values +6.03, +7.48 and +7.65), O1 −2.58 (principal values −4.05, −2.40 and −1.28), O2 −2.83 (principal values −5.24, −1.89 and −1.36).", "Static permittivity, with the ions free and the cell held: 32.4 in the plane of a and b and 34.0 along c, with a mean of 33.0. Of the 28.5 that the ions add to the mean, 13.9 comes from the vibration at 211 cm⁻¹ (kinetic energy 72% O and 23% Ta) and 9.44 from that at 265 cm⁻¹ (80% O and 20% Ta). The lowest vibration that adds 0.1 or more is at 153 cm⁻¹ (64% Ta and 29% Mg), and adds 0.13. The polar vibrations' mean frequency, weighted by what each adds and taken over inverse squares, is 240 cm⁻¹.", "Optical vibrations at Γ, without the longitudinal shift, run from 18 to 884 cm⁻¹, and number 51. The lowest one's kinetic energy is 100% Ta, and the highest one's 98% O. With the field that a long polar wave brings, the polar vibrations reach 877 cm⁻¹ at most, so the highest frequency is still the 884 of one that isn't polar.", "The lowest frequency is too near zero to tell whether the crystal would distort, since for such a vibration a real one under 20 cm⁻¹ can't be told from an imaginary one."], "on_the_method": {"caveats": ["The lowest frequency is too near zero to tell whether the crystal would distort, since for such a vibration a real one under 20 cm⁻¹ can't be told from an imaginary one."]}}, "run_times": {"this_calculation": ["Our DFT code, B3LYP DFPT Γ-point phonons with their ground state (18 atoms, 18 k-points): 5.3 min on 16 vCPUs (Intel Xeon).", "Our DFT code, r²SCAN DFPT Γ-point phonons with their ground state, 2 runs (18 atoms): 13 s (18 k-points) and 19 s (75 k-points) on 16 vCPUs (AMD EPYC).", "Our DFT code, B3LYP single point (18 atoms, 18 k-points): 9 s on 16 vCPUs (AMD EPYC).", "Our DFT code, B3LYP DFPT permittivity and Born charges with their ground state (18 atoms, 18 k-points): 5.5 min on 16 vCPUs (Intel Xeon).", "Our DFT code, r²SCAN DFPT permittivity and Born charges with their ground state (18 atoms, 18 k-points): 29 s on 4 vCPUs (AMD EPYC).", "Our DFT code, r²SCAN DFPT permittivity and Born charges with their ground state (18 atoms, 75 k-points, 75-point k-mesh for the density and further k-points of its own for the field's response): 12 s on 16 vCPUs (Intel Xeon).", "Together these used 3.1 vCPU-hours."]}}